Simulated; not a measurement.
{"formula": "Zr5Rh3", "space_group": "P6_3/mcm", "property": "electron–phonon coupling and superconductivity", "method": {"name": "Harmonic phonons and their coupling to the electrons by linear response in r²SCAN, without spin–orbit coupling, and then the isotropic Eliashberg equations, with an assumed μ* of 0.13, the conventional value (arXiv:cond-mat/9604124), which we take at the phonons' root mean square energy", "program": "dft", "known_error": "In our tests on 39 superconductors it gave 0.3 to 5.5 times the measured transition temperature, and typically 1.3 times, on 20 its λ was typically 1.5 times the value inferred from experiment, and a few metals that hardly superconduct, or don't, got transitions of up to 12 K."}, "notes": ["The mesh of phonons stands for a supercell 11 Å wide. The electrons' smearing of 0.4 eV, with which the phonons were calculated, can hide a weak charge-density wave. For the sums over the Fermi surface, the phonons and their coupling were interpolated onto a much denser mesh.", "Our own script gets the gap at 0 K, which is Δ and not 2Δ, from the isotropic transition by Mitrović's fit, the coherence length from that gap, and the penetration depth from λ and the plasma energy, as means over directions for a crystal without defects."], "structure": {"cell": {"a": 8.017, "c": 5.527}, "sites": [["Zr", "4d", "1/3", "2/3", 0], ["Zr", "6g", 0.2407, 0, 0.25], ["Rh", "6g", 0.604, 0, 0.25]], "relaxed_in": "r²SCAN", "starting_structure": "a calculated one, made by putting other elements into a structure from the Materials Project or the Crystallography Open Database and relaxing it with the learned potential PET-OMat"}, "values": {"electron_phonon_coupling_lambda": 1.24, "lambda_by_the_element_that_moves": {"Zr": 0.75, "Rh": 0.49}, "three_lowest_branches_share_of_lambda_percent": 38, "most_strongly_coupled_share_of_the_zone_that_gives_half_of_lambda_percent": 44, "superconducting_temperature_K": 7.6, "superconducting_temperature_at_other_mu_star_K": {"0.10": 8.9, "0.16": 6.4}, "superconducting_temperature_anisotropic_K": 7.9, "superconducting_temperature_by_mcmillans_formula_K": 7.5, "superconducting_temperature_by_allen_and_dynes_formula_K": 8.2, "superconducting_gap_meV": 1.3, "gap_spread_percent": 50, "london_penetration_depth_nm": 100, "coherence_length_nm": 19, "sommerfeld_coefficient_with_phonon_enhancement_mJ_per_K2_per_mol_of_formula_units": 35, "states_of_both_spins_at_fermi_level_per_eV_per_atom": 0.83, "plasma_energy_eV": 2.8, "root_mean_square_fermi_speed_1e6_m_per_s": 0.27, "coupling_weighted_logarithmic_mean_phonon_energy_meV": 7.8, "coupling_weighted_root_mean_square_phonon_energy_meV": 11, "lambda_times_mean_square_phonon_energy_meV2": 150, "phonon_energy_below_which_half_of_lambda_lies_meV": 7.2, "highest_phonon_energy_meV": 32}, "ground_state": {"method": "r²SCAN", "program": "dft", "energy_above_hull_meV_per_atom": 19, "magnetic_order": "none"}, "notes_on_the_results": {"notes": ["The anisotropic transition temperature is from equations that let the gap vary over the Fermi surface, and follow the density of states away from the Fermi level. At a quarter of that temperature, the middle 90% of the states at the Fermi level have gaps of 1.04 to 1.71 meV, a spread of 50% of their mean.", "With an eighth of the points on the mesh for the Fermi surface, λ comes out 4% higher, and the transition 0.4 K higher. The full mesh's density of states is within 3% of the converged one. The phonons' own mesh wasn't refined."]}, "run_times": {"this_property": ["r²SCAN single point, 2 runs (16 atoms): 9 s (36 k-points) and 28 s (324 k-points) on 4 vCPUs (Intel Xeon).", "r²SCAN relaxation (16 atoms, 175 k-points, 3 steps): 10 s on 16 vCPUs (Intel Xeon).", "r²SCAN DFPT electron–phonon coupling with its ground state, Boltzmann resistivity and Eliashberg equations (16 atoms, 6×6×6 k-mesh, 2×2×2 q-mesh, 16×16×16 fine k- and q-mesh): 28 min on 60 vCPUs (Intel Xeon).", "Together these used 28 vCPU-hours."]}}